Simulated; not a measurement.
{"formula": "Y2C", "space_group": "R-3m", "property": "relaxed structure and ground state", "method": {"name": "BEEF-vdW", "program": "VASP 6.6.1", "in_general": "The crystal is relaxed with density functional theory in VASP, a plane-wave PAW code, using BEEF-vdW, a nonlocal van der Waals functional that was trained on molecules, solids and surfaces, with spin. DFT starts from a learned potential's guess (PET-MAD or PET-OMat) where that lies near the starting structure, and from the starting structure too where the guess goes far. A few collinear magnetic orders are tried wherever a moment survives, and the relaxation keeps the starting symmetry unless such an order lowers it. All this is at 0 K, for perfectly ordered crystals, without zero-point energy, spin–orbit coupling or a Hubbard U. VASP gives the energies, forces and stresses, and our own optimiser moves the atoms and the cell, with the stress corrected for the finite cutoff."}, "caution": "Some of these results are doubtful; see the notes after them.", "values": {"volume_Å3_per_atom": 23.07, "density_g_per_cm3": 4.55, "formation_energy_eV_per_atom": -0.31, "band_gap_eV": 0.0, "magnetic_order": "ferromagnetic", "net_spin_moment_μB_per_formula_unit": 0.44, "largest_atomic_spin_moment_μB": 0.05}, "structure": {"cell": {"a": 3.614, "c": 18.357}, "sites": [["Y", "6c", 0, 0, 0.2601], ["C", "3a", 0, 0, 0]], "relaxed_in": "BEEF-vdW", "starting_structure": "a measured one from the Crystallography Open Database", "before_relaxation": {"space_group": "R-3m", "cell": {"a": 3.625, "c": 17.964}, "sites": [["Y", "6c", 0, 0, 0.2579], ["C", "3a", 0, 0, 0]]}}, "measured": ["Measured at an unlisted temperature: a = 3.625 Å and c = 17.964 Å (Maehlen et al., Journal of Alloys and Compounds 351, 151, 2003; COD 1531888). The relaxed volume is 1.6% larger. In the measured cell, the relaxed fractional coordinates put every atom within 0.04 Å of its measured place."], "notes_on_the_results": {"notes": ["Relaxed Y₂C: space group R-3m, 3 atoms in the primitive cell, 23.07 Å³ per atom, 4.55 g/cm³", "Neighbours: Y has 3 C at 2.48 Å and 9 Y (3 at 3.40 and 6 at 3.61 Å). C has 6 Y at 2.48 Å [CY₆ octahedron, angles 87 to 93°].", "The strongest bonds, judged by their lengths, form layers, and the shortest contact between those is Y–Y at 4.02 Å.", "Formation energy: −0.310 eV per atom, from hcp Y (space group P6_3/mmc) and graphite (space group P6_3/mmc).", "Magnetism: ferromagnetic, with a net moment of 0.44 μB per formula unit (μ₀M = 0.073 T). The moments within atomic spheres, whose radii are about 0.4 of each atom's shortest bond and so grow with it, are Y 0.05, C −0.04 μB. DFT often gives a metal weak moments that the real one lacks, so these may not be real.", "This is the lowest state found from two collinear starts. On the structure relaxed from parallel spins, rougher runs with fewer k-points give the states these energies in meV per Y: parallel, 0; no moments, +10.5. With each relaxed and with the full k-points, the best other state lies 10.2 meV per Y higher. Most of the moment lies outside the spheres of the atoms that count as magnetic, so these energies aren't couplings between those atoms' spins, and aren't counted as such.", "Band gap (BEEF-vdW): none, so it is a metal. The density of states at the Fermi level, averaged over about 0.1 eV, is 0.52 per eV per atom. Its spin polarisation is 7%, in favour of the minority spin."]}, "run_times": {"this_calculation": ["VASP, BEEF-vdW single point, 3 runs (3 atoms, light settings): from 21 s (432 k-points) to 39 s (432 k-points, spin-polarised) on 16 vCPUs (AMD EPYC), summing to 84 s.", "The learned potential PET-OMat, finite-difference Hessian to precondition DFT's relaxation, 4 runs (3 atoms): 8 to 11 s each on 4 vCPUs (Intel Xeon), summing to 37 s.", "VASP, BEEF-vdW relaxation, 4 runs (3 atoms): from 61 s (256 k-points, 3 steps) to 10 min (1,728 k-points, spin-polarised, 4 steps) on 16 vCPUs, summing to 16 min.", "VASP, BEEF-vdW single point with band energies (3 atoms, 1,728 k-points, bands at 180 k-points, spin-polarised): 2.3 min on 16 vCPUs (AMD EPYC).", "Together these used 5.3 vCPU-hours."]}}